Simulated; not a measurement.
{"formula": "Hf2SbSe6", "space_group": "C2/m", "property": "optical response and colour of a metal", "method": {"name": "r²SCAN+rVV10", "program": "dft", "known_error": "In our tests on 21 metals, its reflectance near 633 nm missed the measured one by 4 percentage points in the median, but by 19 to 28 in copper, TiN and AuAl₂, and in an earlier test by 38 in VN."}, "notes": ["The spectrum is that of independent particles, without local fields or spin–orbit coupling. The free electrons' damping isn't calculated, but taken as 0.1 eV. The transitions between bands are smeared by 0.1 eV, and their lifetimes, which would smooth peaks and dips, are left out.", "A reflectance is a flat surface's at normal incidence, and the colour is that of its mirror reflection in daylight. They and ε are means over polarisations. The film is free-standing and has that mean ε, and the sunlight is AM1.5G. The sphere is far smaller than the wavelength, and a value for a range is a mean over photon energy. The dip is the lowest clear local minimum from 390 to 750 nm, and its place is only rough.", "Local fields would change ε most for light polarised perpendicular to its layers.", "The lowest plasmon is taken as the first energy at which ε₁ rises through zero with an ε₂ under 2, or under 5 if that zero is sharp. The strongest peak of energy loss can lie far higher. Over 8 eV ε₁ often grazes zero, so the plasmon can be many eV wide, and another zero could have counted. Its energy hasn't been tested against measurement."], "structure": {"cell": {"a": 17.075, "b": 3.746, "c": 7.623, "beta": 103.47}, "sites": [["Hf", "4i", 0.3295, 0, 0.6609], ["Sb", "2a", 0, 0, 0], ["Se", "4i", 0.1668, 0, 0.0894], ["Se", "4i", 0.1698, 0, 0.5902], ["Se", "4i", 0.4926, 0, 0.7327]], "relaxed_in": "r²SCAN+rVV10", "starting_structure": "a calculated one from the Alexandria database"}, "values": {"unscreened_plasma_energy_of_free_electrons_eV": 1.67, "least_unscreened_plasma_energy_over_polarisations_eV": 0.77, "polarisation_of_plasmon_and_onset": "in the direction in which the crystal conducts best", "lowest_plasmon_eV": 18.9, "interband_onset_eV": null, "reflectance_percent": {"450 nm": 33, "550 nm": 30, "633 nm": 36, "650 nm": 38}, "permittivity_at_633_nm": {"ε1": 8.0, "ε2": 8.6}, "dip_in_reflectance": {"wavelength_nm": 520, "reflectance_percent": 28}, "interband_ε2": {"0.5 eV": 2.8, "0.75 eV": 4.9, "1 eV": 5.5, "1.25 eV": 3.1, "1.5 eV": 5.2, "2 eV": 8.4, "3 eV": 8.5, "5 eV": 8.7}, "colour_CIELAB": {"L*": 62, "a*": 7, "b*": -2, "C*": 7}, "sunlight_absorbed_by_an_opaque_piece_percent": 68, "daylight_through_a_10_nm_film_percent": 51, "width_of_hyperbolic_range_eV": 0.09, "absorption_of_a_small_sphere_in_water_um2_per_um3": {"400 to 700 nm": 9.1, "700 to 1350 nm": 2.7}, "mean_interband_ε2_from_800_to_2500_nm": 4.4}, "ground_state": {"method": "r²SCAN+rVV10", "program": "dft", "energy_above_hull_meV_per_atom": 42, "magnetic_order": "none"}, "notes_on_the_results": {"notes": ["The free electrons' plasma energy is 1.67 eV (2.0 along b, 2.0 at 51° from c and 0.8 at 37° from a). The plasmon is given for light polarised in the direction in which the crystal conducts best. That polarisation's ε₁ first rises through zero at 0.50 eV, but with an ε₂ of 5.3 that is too damped to count as a plasmon. The lowest zero that is sharp, or has little loss, is the plasmon at 18.90 eV.", "Up to 8 eV, the mean ε₂ of the transitions between bands has local peaks of 6.0 at 0.9 eV, 9.7 at 1.8 eV, 9.1 at 3.2 eV and 11 at 5.5 eV. For light polarised in the direction in which the crystal conducts best, the ε₂ of the transitions between bands is already over 1 at 0.3 eV, the lowest energy that is looked at, so no onset is given. A clear window, in which it stays under 1 just above the plasmon, is looked for only where the plasmon lies under 5 eV.", "At 633 nm, by axis, ε is 0.48 + 8.8i at 44° from a, 9.1 + 2.4i at 31° from c and 14 + 15i along b. Depending on the polarisation, the reflectance runs from 26 to 44%, a contrast of 18 points.", "Between 0.5 and 5 eV, a small sphere of it in water absorbs with its most prominent peak at 2.01 eV, where its cross-section for each volume is 10 μm² per μm³ and ε is 1.5 + 7.1i for the polarisation that absorbs most. By 5 eV that cross-section has risen further, to 35. The sphere's plasmon needs ε₁ near −3.5 and a small ε₂.", "From 0.3 eV, the lowest energy that is looked at, to 0.39 eV the crystal is hyperbolic: ε₁ is negative for one polarisation and positive for another, and in both larger in size than ε₂. The loss matters least at 0.31 eV, where ε is −21 + 14i along b and 4.0 + 2.3i at 38° from a. Its upper end is set by the negative ε₁, and just beyond it ε is −7.9 + 8.0i along b."]}, "run_times": {"this_property": ["r²SCAN+rVV10 single point with independent-particle optics (9 atoms, 288 k-points, 144-point k-mesh for the optics, 158 bands, k·p interpolation between the k-points): 53 s on 16 vCPUs (AMD EPYC)."]}}